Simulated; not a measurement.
{"formula": "CsPuF4", "space_group": "Pnma", "property": "Bader charges", "method": {"name": "r²SCAN+U (U = 1 eV on Pu), with Bader's analysis of the density", "program": "our DFT code", "known_error": "In our tests on over 100 crystals, our DFT code's and VASP's mean charges of an element differed by 0.01 e in the median, and by about 0.3 e at most, in perchlorates, where our DFT code's match a calculation with all the electrons."}, "notes": ["A Bader charge is not an oxidation state: in a salt it's usually smaller, and in an alloy it also counts how the atoms share the space.", "Our own script averages the atoms' charges, and gives any maximum of the density on a bond between two like atoms of a non-metal or metalloid to those atoms.", "The values leave out spin–orbit coupling.", "The remaining notes are on the crystal's structure and ground state.", "r²SCAN+U can choose the wrong magnetic order, or give one to a crystal that really has none."], "caution": "The crystal's structure or ground state is in some doubt; see the notes after the results.", "values": {"mean_charges_e": {"Cs": 0.91, "Pu": 2.35, "F": -0.82}, "mean_basin_volumes_Å3": {"Cs": 31.8, "Pu": 17.6, "F": 14.1}}, "structure": {"cell": {"a": 6.605, "b": 3.831, "c": 16.712}, "sites": [["Cs", "4c", 0.2281, 0.25, 0.1954], ["Pu", "4c", 0.2524, 0.25, 0.945], ["F", "4c", 0.1096, 0.25, 0.8206], ["F", "4c", 0.1145, 0.25, 0.3793], ["F", "4c", 0.1299, 0.25, 0.5388], ["F", "4c", 0.482, 0.25, 0.4491]], "relaxed_in": "r²SCAN+U (U = 1 eV on Pu)", "starting_structure": "a calculated one from the Alexandria database"}, "ground_state": {"method": "r²SCAN+U", "program": "our DFT code", "energy_above_hull_meV_per_atom": 13, "magnetic_order": "ferromagnetic", "kind_of_order_is_decided_in_this_method": false}, "notes_on_the_results": {"notes": ["The remaining notes are on the crystal's structure and ground state.", "The ground state's moments on plutonium are the spins alone, without the orbital moments that spin–orbit coupling brings. The real moments on plutonium, and their order, may be quite different, or they may vanish.", "The magnetic order is undecided, since the lowest states are too close to rank with confidence."]}, "run_times": {"this_property": ["Our DFT code, r²SCAN+U single point with Bader charges (24 atoms, 150 k-points, spin-polarised): 3.9 min on 16 vCPUs (Intel Xeon)."]}}